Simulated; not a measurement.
{"material": "Mg₀.₃₇₅Zn₀.₆₂₅O/Cd₀.₁₈₇₅Zn₀.₈₁₂₅O on ZnO(0001)", "family": "junctions of wurtzite nitrides and oxides", "design": {"substrate": "ZnO", "face": "0001", "first": "Mg0.375Zn0.625O", "second": "Cd0.1875Zn0.8125O"}, "junction": "Mg₀.₃₇₅Zn₀.₆₂₅O/Cd₀.₁₈₇₅Zn₀.₈₁₂₅O on ZnO(0001)", "substrate": "ZnO", "face": "0001", "method": "VASP. Each layer is strained to the substrate's lattice and relaxed in r²SCAN+rVV10. Its band edges are HSE06's, plus the shift that spin–orbit coupling gives the valence edge in r²SCAN. A superlattice of the two, relaxed in r²SCAN, lines them up. An alloy's conduction edge is the centre of its lowest unfolded valley.", "check_against_measurements": {"summary": "Against ten measured wurtzite junctions, all with GaN or ZnO as one side, changes in the barrier for holes were worse than predicting none. That comes from ScAlN on GaN, which missed a second-hand value (Jin et al., 2020, as quoted by Lonergan et al., 2026) by 0.79 eV. Our DFT code gives the same barrier within 0.01, and the cause is unchecked. Scandium was left out of these rules after that was seen. The other nine missed by 0.07 on average, where their measured barriers average only 0.11 and none is over 0.25, so they miss the bar too. Of four barriers for electrons, two came out at about half the measured value, and one at over twice it. Larger barriers are unchecked, and the gaps weren't scored.", "properties": {"barrier for electrons": {"bar": "missed, with only four measured junctions against the six needed, which were 0.18 eV off on barriers that average 0.33", "least_change_taken_as_resolved": "0.35 eV"}, "barrier for holes": {"bar": "missed, with an error in a change of 0.25 eV, or 0.09 without one junction with scandium, where predicting no change has 0.17 and the bar is half of that", "least_change_taken_as_resolved": "0.35 eV"}}, "failed": {"barrier for holes, counting one junction with scandium, which was then left out of the family": "an error in a change of 0.25 eV, against a bar of 0.09 and 0.17 for predicting no change"}}, "limits": "The atoms are at rest and the interfaces abrupt. Each layer is taken as coherent and uniform, whether or not it could be grown so. This method's gaps are mostly too small, by up to about 0.3 eV in cubic III–V compounds, 0.5 in cubic II–VI ones and 0.9 in ZnO, so it can close a narrow gap that is really open. On this polar face the layers' polarisation gives them fields. The barriers are the steps at the interfaces, without those. An alloy's small cell can split its top valence bands without any strain, which lifts its valence edge. The small cell also mixes the valleys, so the conduction edge can lie 0.3 eV above the cell's lowest level, and is then uncertain by about 0.1. The line-up is the mean over two cuts of the alloy's cell, of which the first is shown.", "definition": "A barrier is the step in energy that a carrier meets in passing from the first layer into the second, as the mean of the superlattice's two interfaces. For electrons it is the second layer's conduction edge less the first's, and for holes the first layer's valence edge less the second's.", "barriers_eV": {"HSE06": {"electrons": -0.994, "holes": -0.43}, "HSE06 with spin–orbit coupling": {"electrons": -0.994, "holes": -0.432}}, "alignment_as_calculated": "of type I, with both carriers in the second layer", "fields_along_0001_in_the_superlattices_layers_MV_per_cm": [5.5, -3.9], "first_layer": {"material": "Mg0.375Zn0.625O", "cell": "one special quasirandom structure of 32 atoms", "unstrained_a_by_Vegards_law_A": 3.231, "mean_strain_in_plane_percent": -0.09, "strain_along_growth_axis_percent": -0.45, "mean_tensile_stress_in_plane_GPa": -1.0, "mean_bond_lengths_A": {"Mg–O": 1.957, "Zn–O": 1.972}, "band_gap_eV": {"HSE06": 3.35, "HSE06 with spin–orbit coupling": 3.341}, "HSE06_valleys_above_conduction_edge_eV": {"Γ": [0.0], "U": [4.44, 4.43, 4.43], "M": [5.12, 5.12, 5.11], "K": [5.94]}, "r2SCAN_splitting_of_top_two_valence_bands_by_strain_and_the_cells_low_symmetry_eV": 0.037, "structure_before_relaxing": {"cell_A": [[6.456, 0.0, 0.0], [-3.228, 5.591, 0.0], [0.0, 0.0, 10.422]], "symbols": ["Mg", "O", "Zn", "O", "Zn", "O", "Mg", "O", "Zn", "O", "Mg", "O", "Zn", "O", "Zn", "O", "Zn", "O", "Zn", "O", "Zn", "O", "Mg", "O", "Zn", "O", "Zn", "O", "Mg", "O", "Mg", "O"], "positions_A": [[0.0, 1.864, 1.303], [0.0, 1.864, 3.257], [1.614, 0.932, 3.908], [1.614, 0.932, 0.651], [0.0, 1.864, 6.514], [0.0, 1.864, 8.468], [1.614, 0.932, 9.119], [1.614, 0.932, 5.862], [-1.614, 4.659, 1.303], [-1.614, 4.659, 3.257], [0.0, 3.727, 3.908], [0.0, 3.727, 0.651], [-1.614, 4.659, 6.514], [-1.614, 4.659, 8.468], [0.0, 3.727, 9.119], [0.0, 3.727, 5.862], [3.228, 1.864, 1.303], [3.228, 1.864, 3.257], [4.842, 0.932, 3.908], [4.842, 0.932, 0.651], [3.228, 1.864, 6.514], [3.228, 1.864, 8.468], [4.842, 0.932, 9.119], [4.842, 0.932, 5.862], [1.614, 4.659, 1.303], [1.614, 4.659, 3.257], [3.228, 3.727, 3.908], [3.228, 3.727, 0.651], [1.614, 4.659, 6.514], [1.614, 4.659, 8.468], [3.228, 3.727, 9.119], [3.228, 3.727, 5.862]]}, "structure_after_relaxing": {"cell_A": [[6.456, 0.0, 0.0], [-3.228, 5.591, 0.0], [0.0, 0.0, 10.369]], "symbols": ["Mg", "O", "Zn", "O", "Zn", "O", "Mg", "O", "Zn", "O", "Mg", "O", "Zn", "O", "Zn", "O", "Zn", "O", "Zn", "O", "Zn", "O", "Mg", "O", "Zn", "O", "Zn", "O", "Mg", "O", "Mg", "O"], "positions_A": [[-0.0, 1.859, 1.273], [-0.001, 1.875, 3.236], [1.592, 0.927, 3.885], [1.6, 0.936, 0.635], [-0.007, 1.887, 6.487], [-0.001, 1.86, 8.468], [1.623, 0.932, 9.034], [1.607, 0.928, 5.867], [-1.624, 4.67, 1.278], [-1.612, 4.655, 3.258], [-0.004, 3.725, 3.863], [0.001, 3.725, 0.681], [-1.602, 4.637, 6.473], [-1.619, 4.659, 8.451], [0.014, 3.743, 9.061], [0.013, 3.732, 5.825], [3.223, 1.845, 1.281], [3.222, 1.852, 3.261], [4.857, 0.939, 3.881], [4.85, 0.937, 0.642], [3.234, 1.864, 6.471], [3.229, 1.864, 8.451], [4.833, 0.931, 9.043], [4.849, 0.925, 5.863], [1.619, 4.674, 1.29], [1.608, 4.658, 3.273], [3.232, 3.724, 3.872], [3.222, 3.72, 0.648], [1.612, 4.656, 6.459], [1.63, 4.667, 8.423], [3.227, 3.722, 9.046], [3.223, 3.728, 5.857]]}}, "second_layer": {"material": "Cd0.1875Zn0.8125O", "cell": "one special quasirandom structure of 32 atoms", "unstrained_a_by_Vegards_law_A": 3.297, "mean_strain_in_plane_percent": -2.09, "strain_along_growth_axis_percent": 2.14, "mean_tensile_stress_in_plane_GPa": -3.7, "mean_bond_lengths_A": {"Cd–O": 2.157, "Zn–O": 1.968}, "band_gap_eV": {"HSE06": 1.926, "HSE06 with spin–orbit coupling": 1.915}, "HSE06_valleys_above_conduction_edge_eV": {"Γ": [0.0], "U": [4.73, 4.74, 4.73], "M": [5.18, 5.23, 5.18], "K": [6.38]}, "r2SCAN_splitting_of_top_two_valence_bands_by_strain_and_the_cells_low_symmetry_eV": 0.026, "structure_before_relaxing": {"cell_A": [[6.456, 0.0, 0.0], [-3.228, 5.591, 0.0], [0.0, 0.0, 10.796]], "symbols": ["Cd", "O", "Zn", "O", "Zn", "O", "Zn", "O", "Zn", "O", "Zn", "O", "Zn", "O", "Zn", "O", "Cd", "O", "Zn", "O", "Zn", "O", "Zn", "O", "Zn", "O", "Cd", "O", "Zn", "O", "Zn", "O"], "positions_A": [[0.0, 1.864, 1.35], [0.0, 1.864, 3.374], [1.614, 0.932, 4.049], [1.614, 0.932, 0.675], [0.0, 1.864, 6.748], [0.0, 1.864, 8.772], [1.614, 0.932, 9.447], [1.614, 0.932, 6.073], [-1.614, 4.659, 1.35], [-1.614, 4.659, 3.374], [0.0, 3.727, 4.049], [0.0, 3.727, 0.675], [-1.614, 4.659, 6.748], [-1.614, 4.659, 8.772], [0.0, 3.727, 9.447], [0.0, 3.727, 6.073], [3.228, 1.864, 1.35], [3.228, 1.864, 3.374], [4.842, 0.932, 4.049], [4.842, 0.932, 0.675], [3.228, 1.864, 6.748], [3.228, 1.864, 8.772], [4.842, 0.932, 9.447], [4.842, 0.932, 6.073], [1.614, 4.659, 1.35], [1.614, 4.659, 3.374], [3.228, 3.727, 4.049], [3.228, 3.727, 0.675], [1.614, 4.659, 6.748], [1.614, 4.659, 8.772], [3.228, 3.727, 9.447], [3.228, 3.727, 6.073]]}, "structure_after_relaxing": {"cell_A": [[6.456, 0.0, 0.0], [-3.228, 5.591, 0.0], [0.0, 0.0, 10.888]], "symbols": ["Cd", "O", "Zn", "O", "Zn", "O", "Zn", "O", "Zn", "O", "Zn", "O", "Zn", "O", "Zn", "O", "Cd", "O", "Zn", "O", "Zn", "O", "Zn", "O", "Zn", "O", "Cd", "O", "Zn", "O", "Zn", "O"], "positions_A": [[0.0, 1.849, 1.499], [0.0, 1.87, 3.67], [1.621, 0.891, 4.207], [1.587, 0.829, 0.468], [0.0, 1.879, 6.783], [-0.0, 1.883, 8.755], [1.597, 0.928, 9.426], [1.616, 0.903, 6.174], [-1.599, 4.67, 1.285], [-1.499, 4.748, 3.266], [0.0, 3.793, 4.117], [0.0, 3.806, 0.575], [-1.585, 4.645, 6.879], [-1.603, 4.639, 8.825], [-0.0, 3.715, 9.512], [-0.0, 3.747, 6.095], [3.228, 1.844, 1.404], [3.228, 1.756, 3.562], [4.835, 0.891, 4.207], [4.869, 0.829, 0.468], [3.228, 1.83, 6.862], [3.228, 1.869, 8.829], [4.859, 0.928, 9.426], [4.84, 0.903, 6.174], [1.599, 4.67, 1.285], [1.499, 4.748, 3.266], [3.228, 3.813, 4.18], [3.228, 3.842, 0.586], [1.585, 4.645, 6.879], [1.602, 4.639, 8.825], [3.228, 3.736, 9.499], [3.228, 3.72, 6.336]]}}, "superlattice_before_relaxing": {"cell_A": [[6.456, 0.0, 0.0], [-3.228, 5.591, 0.0], [0.0, 0.0, 31.886]], "symbols": ["Mg", "O", "Zn", "O", "Zn", "O", "Mg", "O", "Zn", "O", "Mg", "O", "Zn", "O", "Zn", "O", "Zn", "O", "Zn", "O", "Zn", "O", "Mg", "O", "Zn", "O", "Zn", "O", "Mg", "O", "Mg", "O", "Mg", "O", "Zn", "O", "Zn", "O", "Mg", "O", "Zn", "O", "Zn", "O", "Zn", "O", "Zn", "O", "Cd", "O", "Zn", "O", "Zn", "O", "Zn", "O", "Zn", "O", "Zn", "O", "Zn", "O", "Zn", "O", "Cd", "O", "Zn", "O", "Zn", "O", "Zn", "O", "Zn", "O", "Cd", "O", "Zn", "O", "Zn", "O", "Cd", "O", "Zn", "O", "Zn", "O", "Zn", "O", "Cd", "O", "Zn", "O", "Zn", "O", "Cd", "O"], "positions_A": [[-0.0, 1.859, 1.273], [-0.001, 1.875, 3.236], [1.592, 0.927, 3.885], [1.6, 0.936, 0.635], [-0.007, 1.887, 6.487], [-0.001, 1.86, 8.468], [1.623, 0.932, 9.034], [1.607, 0.928, 5.867], [-1.624, 4.67, 1.278], [-1.612, 4.655, 3.258], [-0.004, 3.725, 3.863], [0.001, 3.725, 0.681], [-1.602, 4.637, 6.473], [-1.619, 4.659, 8.451], [0.014, 3.743, 9.061], [0.013, 3.732, 5.825], [3.223, 1.845, 1.281], [3.222, 1.852, 3.261], [4.857, 0.939, 3.881], [4.85, 0.937, 0.642], [3.234, 1.864, 6.471], [3.229, 1.864, 8.451], [4.833, 0.931, 9.043], [4.849, 0.925, 5.863], [1.619, 4.674, 1.29], [1.608, 4.658, 3.273], [3.232, 3.724, 3.872], [3.222, 3.72, 0.648], [1.612, 4.656, 6.459], [1.63, 4.667, 8.423], [3.227, 3.722, 9.046], [3.223, 3.728, 5.857], [-0.0, 1.859, 11.642], [-0.001, 1.875, 13.605], [1.592, 0.927, 14.254], [1.6, 0.936, 11.004], [-1.624, 4.67, 11.647], [-1.612, 4.655, 13.627], [-0.004, 3.725, 14.232], [0.001, 3.725, 11.05], [3.223, 1.845, 11.65], [3.222, 1.852, 13.63], [4.857, 0.939, 14.25], [4.85, 0.937, 11.011], [1.619, 4.674, 11.659], [1.608, 4.658, 13.642], [3.232, 3.724, 14.241], [3.222, 3.72, 11.017], [0.0, 1.849, 17.053], [0.0, 1.87, 19.223], [1.621, 0.891, 19.76], [1.587, 0.829, 16.021], [0.0, 1.879, 22.336], [-0.0, 1.883, 24.308], [1.597, 0.928, 24.98], [1.616, 0.903, 21.728], [-1.599, 4.67, 16.838], [-1.499, 4.748, 18.82], [0.0, 3.793, 19.67], [0.0, 3.806, 16.129], [-1.585, 4.645, 22.432], [-1.603, 4.639, 24.379], [-0.0, 3.715, 25.066], [-0.0, 3.747, 21.649], [3.228, 1.844, 16.958], [3.228, 1.756, 19.116], [4.835, 0.891, 19.76], [4.869, 0.829, 16.021], [3.228, 1.83, 22.416], [3.228, 1.869, 24.383], [4.859, 0.928, 24.98], [4.84, 0.903, 21.728], [1.599, 4.67, 16.838], [1.499, 4.748, 18.82], [3.228, 3.813, 19.733], [3.228, 3.842, 16.139], [1.585, 4.645, 22.432], [1.602, 4.639, 24.379], [3.228, 3.736, 25.052], [3.228, 3.72, 21.889], [0.0, 1.849, 27.941], [0.0, 1.87, 30.112], [1.621, 0.891, 30.648], [1.587, 0.829, 26.91], [-1.599, 4.67, 27.726], [-1.499, 4.748, 29.708], [0.0, 3.793, 30.558], [0.0, 3.806, 27.017], [3.228, 1.844, 27.846], [3.228, 1.756, 30.004], [4.835, 0.891, 30.648], [4.869, 0.829, 26.91], [1.599, 4.67, 27.726], [1.499, 4.748, 29.708], [3.228, 3.813, 30.622], [3.228, 3.842, 27.027]]}, "superlattice_after_relaxing": {"cell_A": [[6.456, 0.0, 0.0], [-3.228, 5.591, 0.0], [0.0, 0.0, 31.886]], "symbols": ["Mg", "O", "Zn", "O", "Zn", "O", "Mg", "O", "Zn", "O", "Mg", "O", "Zn", "O", "Zn", "O", "Zn", "O", "Zn", "O", "Zn", "O", "Mg", "O", "Zn", "O", "Zn", "O", "Mg", "O", "Mg", "O", "Mg", "O", "Zn", "O", "Zn", "O", "Mg", "O", "Zn", "O", "Zn", "O", "Zn", "O", "Zn", "O", "Cd", "O", "Zn", "O", "Zn", "O", "Zn", "O", "Zn", "O", "Zn", "O", "Zn", "O", "Zn", "O", "Cd", "O", "Zn", "O", "Zn", "O", "Zn", "O", "Zn", "O", "Cd", "O", "Zn", "O", "Zn", "O", "Cd", "O", "Zn", "O", "Zn", "O", "Zn", "O", "Cd", "O", "Zn", "O", "Zn", "O", "Cd", "O"], "positions_A": [[-0.003, 1.855, 1.224], [-0.002, 1.877, 3.19], [1.582, 0.93, 3.896], [1.604, 0.897, 0.657], [-0.003, 1.871, 6.504], [0.009, 1.845, 8.461], [1.637, 0.927, 9.035], [1.61, 0.924, 5.857], [-1.588, 4.65, 1.343], [-1.597, 4.646, 3.295], [-0.012, 3.697, 3.904], [-0.001, 3.728, 0.61], [-1.602, 4.633, 6.48], [-1.614, 4.66, 8.436], [0.024, 3.738, 9.045], [0.016, 3.717, 5.839], [3.224, 1.806, 1.309], [3.224, 1.833, 3.273], [4.869, 0.937, 3.892], [4.845, 0.895, 0.661], [3.242, 1.854, 6.477], [3.239, 1.856, 8.436], [4.838, 0.923, 9.041], [4.857, 0.913, 5.854], [1.58, 4.651, 1.36], [1.587, 4.642, 3.314], [3.231, 3.709, 3.88], [3.222, 3.712, 0.835], [1.615, 4.646, 6.457], [1.643, 4.666, 8.401], [3.234, 3.715, 9.027], [3.223, 3.719, 5.849], [0.007, 1.871, 11.619], [0.003, 1.912, 13.56], [1.594, 0.938, 14.172], [1.609, 0.948, 10.983], [-1.613, 4.672, 11.618], [-1.602, 4.654, 13.576], [0.002, 3.749, 14.227], [0.009, 3.726, 11.005], [3.234, 1.867, 11.633], [3.23, 1.894, 13.599], [4.866, 0.94, 14.172], [4.86, 0.948, 10.987], [1.629, 4.673, 11.622], [1.607, 4.654, 13.578], [3.23, 3.767, 14.238], [3.234, 3.73, 10.969], [-0.001, 1.867, 17.095], [-0.003, 1.875, 19.273], [1.619, 0.9, 19.797], [1.592, 0.834, 16.106], [-0.004, 1.886, 22.328], [-0.005, 1.885, 24.305], [1.589, 0.931, 24.958], [1.614, 0.906, 21.764], [-1.59, 4.673, 16.894], [-1.499, 4.759, 18.876], [-0.003, 3.796, 19.695], [-0.0, 3.818, 16.177], [-1.589, 4.647, 22.44], [-1.609, 4.64, 24.388], [-0.007, 3.711, 25.044], [-0.004, 3.754, 21.676], [3.227, 1.86, 17.015], [3.225, 1.768, 19.176], [4.832, 0.9, 19.797], [4.862, 0.835, 16.106], [3.224, 1.836, 22.427], [3.223, 1.872, 24.397], [4.858, 0.931, 24.957], [4.834, 0.905, 21.764], [1.589, 4.673, 16.893], [1.493, 4.759, 18.876], [3.225, 3.827, 19.758], [3.228, 3.859, 16.221], [1.581, 4.647, 22.44], [1.595, 4.64, 24.388], [3.221, 3.74, 25.035], [3.224, 3.723, 21.919], [-0.006, 1.847, 27.917], [-0.007, 1.873, 30.093], [1.623, 0.885, 30.579], [1.572, 0.828, 26.89], [-1.602, 4.666, 27.677], [-1.501, 4.744, 29.666], [-0.005, 3.798, 30.511], [-0.006, 3.799, 26.998], [3.222, 1.838, 27.793], [3.223, 1.761, 29.957], [4.821, 0.883, 30.582], [4.872, 0.827, 26.89], [1.591, 4.666, 27.676], [1.489, 4.744, 29.665], [3.221, 3.816, 30.554], [3.222, 3.841, 27.013]]}, "run_times": ["r²SCAN+rVV10 relaxation of a strained layer in VASP, 2 runs (32 atoms): 1,999 to 2,117 s each on 16 vCPUs (Intel Xeon).", "r²SCAN and HSE06 levels of a strained layer in VASP, 2 runs (32 atoms): 2,542 to 6,394 s each on 16 vCPUs (AMD EPYC).", "r²SCAN levels of a strained layer, without and with spin–orbit coupling, in VASP, 2 runs (32 atoms): 695 to 1,356 s each on 16 vCPUs (AMD EPYC).", "r²SCAN relaxation of the superlattice in VASP, 2 runs (96 atoms): 3,690 to 4,563 s each on 60 vCPUs (AMD EPYC)."]}